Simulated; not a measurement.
{"material": "amorphous Sb₅₀As₁₇Se₃₃", "nominal_atomic_percent": {"As": 17.0, "Sb": 50.0, "Se": 33.0}, "how_its_cells_were_made": "A learned potential (a NEP) cooled 6 melts of about 100 atoms (starting temperature 1200 K) at 0.7 to 2.1 K/ps, under 0.3 GPa, and another, PET-MAD, annealed them. VASP, in r²SCAN+rVV10 without spin, then relaxed each glass's atoms and volume at 0 K. The melts were cooled under a load, which was chosen to bring six trial glasses near their measured densities. So fast a quench leaves more disorder than a real glass has, and the composition may really crystallise or unmix.", "cell": "Number 1 of 6. One cell's values scatter about the glass's.", "atoms_in_the_cell": {"As": 17, "Sb": 49, "Se": 32}, "structure": {"method": "A learned potential's quench, last relaxed in r²SCAN+rVV10 by our DFT code.", "cubic_cell_side_angstrom": 14.239, "positions_angstrom": {"As": [[13.49, 9.34, 13.8], [0.51, 6.68, 11.97], [4.21, 12.14, 6.23], [10.42, 13.76, 9.59], [0.83, 9.88, 5.11], [1.43, 2.94, 10.81], [9.87, 1.28, 13.1], [10.53, 12.04, 7.78], [10.67, 3.2, 9.95], [5.97, 1.03, 6.38], [11.86, 10.06, 10.46], [12.72, 7.8, 2.99], [2.52, 6.57, 13.32], [10.3, 7.92, 3.13], [2.98, 10.85, 4.4], [11.26, 9.08, 12.67], [8.55, 12.51, 6.28]], "Sb": [[1.17, 5.43, 9.69], [3.37, 9.16, 8.57], [2.5, 4.21, 0.34], [9.29, 7.35, 0.71], [5.26, 1.04, 10.7], [3.27, 0.6, 5.15], [13.11, 6.84, 0.52], [7.97, 10.1, 0.49], [5.3, 1.43, 2.49], [9.5, 10.02, 9.16], [9.74, 3.9, 13.95], [12.14, 12.59, 11.32], [1.22, 14.21, 11.89], [7.47, 4.45, 12.16], [9.89, 5.26, 8.39], [8.31, 11.87, 11.08], [5.96, 1.13, 13.94], [0.8, 5.4, 2.35], [8.29, 13.54, 3.01], [1.47, 3.62, 6.57], [13.49, 13.35, 5.58], [1.49, 13.04, 3.79], [4.12, 13.13, 14.01], [13.66, 10.94, 7.22], [7.2, 3.25, 5.52], [11.63, 11.94, 3.86], [8.45, 2.03, 10.93], [2.46, 3.12, 3.89], [11.9, 1.38, 8.26], [12.19, 1.93, 4.09], [12.43, 6.96, 6.1], [8.05, 0.31, 7.91], [4.67, 2.52, 8.19], [5.13, 6.51, 2.84], [11.67, 4.73, 11.93], [6.55, 10.79, 7.02], [8.22, 13.7, 0.01], [14.06, 3.46, 12.98], [1.17, 7.3, 5.95], [9.83, 5.41, 4.0], [5.95, 6.39, 7.37], [13.79, 10.27, 2.74], [6.64, 9.29, 4.56], [4.7, 7.03, 11.79], [0.12, 13.97, 1.14], [8.78, 6.61, 10.73], [0.67, 9.31, 11.5], [3.54, 9.73, 11.97], [2.87, 8.95, 0.43]], "Se": [[14.2, 13.14, 9.85], [0.85, 8.34, 8.36], [11.4, 14.0, 2.23], [0.88, 12.12, 13.45], [6.46, 12.92, 9.47], [13.13, 1.06, 13.24], [12.1, 6.6, 8.7], [6.93, 4.03, 8.38], [7.88, 5.6, 2.13], [7.76, 2.11, 3.0], [7.99, 7.34, 5.88], [8.53, 10.62, 3.36], [11.72, 9.52, 6.13], [4.87, 4.39, 5.06], [10.13, 1.7, 6.42], [0.17, 2.17, 2.61], [2.5, 7.21, 3.07], [10.46, 10.86, 14.14], [5.67, 13.08, 3.02], [3.63, 3.02, 11.78], [2.76, 11.73, 8.06], [13.2, 3.67, 6.13], [1.87, 1.08, 7.34], [4.98, 4.54, 1.1], [3.69, 6.02, 9.56], [11.43, 3.94, 2.51], [5.36, 8.3, 0.79], [3.74, 13.15, 11.35], [7.01, 9.89, 12.15], [3.98, 8.45, 6.2], [2.54, 0.81, 0.59], [6.75, 7.78, 9.51]]}}, "density": {"method": "The volume that VASP's r²SCAN+rVV10 gave after the learned potential's quench.", "known_error": "It was about 4% under the measured density in 32 chalcogenide glasses and films.", "g_per_cm3": 5.62}, "thermal_conductivity": {"method": "Calculated by the harmonic theory of Allen and Feldman, in r²SCAN+rVV10 without spin, by our plane-wave PAW DFT code. That relaxed the cell's atoms again at its volume, to 0.003 eV/Å, and found its force constants by perturbation theory, at 300 eV and Γ. They were interpolated to 4×4×4 wavevectors. The long-ranged forces of the Born charges are left out in this cell, and the levels there are smeared by 0.05 eV. A mode's diffusivity sums its couplings to the others by the heat flux, and we gave that sum's delta function a Gaussian's standard deviation of 0.36 meV, which is four spacings of the lower half of the modes. The modes have Bose–Einstein statistics, and the structure is frozen at every temperature. Anharmonicity, the long free paths of sound waves, any electrons' heat and a film's interfaces are left out.", "known_error": "It usually reads low, and it failed its check on changes. For about 35 chalcogenide glasses and films at room temperature, it gave a median of about 0.75 of the measured value, and 0.6 to 1.15 for eight in ten. Most bulk selenides read about 0.7, as did Ge₂Sb₂Te₅, the best-measured film, while one laboratory's films and two Te-rich glasses mostly read high. It followed the changes among bulk Ge–Ga–Se glasses, but among like tellurides it did worse than assuming none. Other temperatures are unchecked, and many such glasses soften or crystallise below 600 K.", "at_300_k_w_per_m_k": 0.179, "along_x_y_and_z_at_300_k_w_per_m_k": [0.19, 0.175, 0.173], "by_temperature_w_per_m_k": {"100 K": 0.164, "150 K": 0.173, "200 K": 0.177, "250 K": 0.178, "300 K": 0.179, "400 K": 0.18, "500 K": 0.181, "600 K": 0.181}, "notes_on_the_results": {"cautions": ["Its response to a field was very uneven, or off by over 10% by the program's estimate, so it was run again without the field."]}}, "notes_on_the_results": {"remarks": ["1 of the 6 melts showed Bragg peaks at first, and ended amorphous only when cooled again, faster."]}, "run_times": ["r²SCAN+rVV10 relaxation, perturbation theory with a field and Allen–Feldman sums in our DFT code (98 atoms): 823 s on 16 vCPUs (AMD EPYC).", "r²SCAN+rVV10 relaxation, perturbation theory and Allen–Feldman sums in our DFT code (98 atoms): 853 s on 16 vCPUs (AMD EPYC)."]}